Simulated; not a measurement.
{"formula": "Rb3USe4", "space_group": "P2/c", "property": "magnetic ordering temperature, exchange couplings and magnons", "method": {"name": "r²SCAN+rVV10 fit to collinear orders' energies, with a classical Monte Carlo", "program": "The DFT code and UppASD 6.0.2", "known_error": "Our tests had too few crystals with such spins to give its error."}, "notes": ["The couplings are from the energies of collinear orders, with the relaxed crystal held. 14 runs were made, in cells of up to 32 atoms. The k-meshes have 10 to 20 points.", "The Curie–Weiss temperature is much rougher than an ordering temperature, and can have the wrong sign where couplings compete.", "With the same couplings, quantum spins S would have mean-field and Curie–Weiss temperatures (S + 1)/S times as large as these classical ones.", "The remaining notes are on the crystal's structure and ground state.", "A partly filled 5f shell has several states in r²SCAN, and a calculation can end in one that is up to 0.1 eV per atom above the lowest, with another gap and another ranking of the magnetic orders.", "The ground state's moments on uranium are the spins alone, without the orbital moments that spin–orbit coupling brings. The real moments on uranium, and their order, may be quite different, or they may vanish.", "r²SCAN puts the filled 5f levels of uranium too high and the empty ones too low, so the real gap may be much wider than r²SCAN's.", "With spin–orbit coupling a gap in r²SCAN+rVV10 is usually too narrow, so it needn't be nearer the real one than the gap without.", "r²SCAN+rVV10 can choose the wrong magnetic order, or give one to a crystal that really has none."], "caution": "Some of these results are doubtful; see the notes after them.", "values": {"neel_temperature_K": null}, "structure": {"cell": {"a": 8.323, "b": 9.352, "c": 7.546, "beta": 109.26}, "sites": [["Rb", "2e", 0, 0.1093, 0.25], ["Rb", "2e", 0, 0.6097, 0.25], ["Rb", "2f", 0.5, 0.3891, 0.25], ["U", "2f", 0.5, 0.8825, 0.25], ["Se", "4g", 0.2835, 0.3174, 0.5474], ["Se", "4g", 0.3142, 0.0991, 1.0022]], "relaxed_in": "r²SCAN+rVV10", "starting_structure": "a calculated one from the Alexandria database"}, "ground_state": {"method": "r²SCAN+rVV10", "program": "dft", "energy_above_hull_meV_per_atom": 0, "magnetic_order": "antiferromagnetic"}, "notes_on_the_results": {"notes": ["Because of the f moments of U, none of the figures below is given as a value.", "They are fitted to E = −Σ J e·e over pairs of unit vectors, so a positive J favours parallel spins. There are 5 couplings, out to 8.3 Å, which take in those of longer bonds. Of the couplings, 3 are too small to tell from none, and taken as none. The fit misses the energies by 0.17 meV per spin, where those energies span 11 meV per spin. So large a misfit could hide weak couplings that matter, so the results are rough. The spins are U 1.0 μB, as their shares of the net moment when all are parallel. Spin–orbit coupling is left out, and the functional describes the f moments of U badly, so what follows may be far from the truth.", "The chief couplings in meV, each with the first atom's number of such neighbours and how their spins lie: U–U −5.41 (2 at 4.37 Å, opposed), −0.23 (2 at 8.32 Å, opposed).", "All of one atom's couplings add up to: U +11.3 meV. In such a sum each counts as positive where it favours this order. In the model, parallel spins lie 11 meV per spin above this order, with the structure held.", "In the model this order is stable against every small turn, so no spiral, canting or other order lies lower.", "In a classical Monte Carlo (UppASD) it orders at 8.1 K, against 44 K in mean field. In one direction its order has next to no stiffness, since its layers or chains are hardly coupled or since couplings cancel, and a lone layer or chain of such spins never quite orders. So the Monte Carlo's figure is only an estimate: the temperature at which the order spreads across the finite sample that was simulated, or across one of its layers. Whether and where the real crystal orders would depend on its anisotropy and on quantum fluctuations, which are left out. The Curie–Weiss temperature is −44 K for these classical spins.", "Magnons, by UppASD's linear spin-wave theory without anisotropy: their band is 23 meV wide, and long waves travel at 13 km/s in the fastest direction. The long waves' speed in the slowest direction couldn't be settled.", "The remaining notes are on the crystal's structure and ground state.", "The ground state's band edges weren't searched for again with spin–orbit coupling, so its gap with that may be too wide."]}, "run_times": {"this_property": ["r²SCAN+rVV10 single point, 14 runs (spin-polarised): from 13 s (32 atoms, 12 k-points) to 48 s (32 atoms, 10 k-points) on 16 vCPUs (Intel Xeon), summing to 7.3 min.", "UppASD, classical Heisenberg Monte Carlo temperature scan with the model's ground state and spin waves (4 spins and 8 couplings per cell, supercells of some thousands of spins): 19 s on 16 vCPUs (Intel Xeon).", "Together these used 2.0 vCPU-hours."]}}